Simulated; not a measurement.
{"formula": "Sc2WCo5B2", "space_group": "P4/mbm", "property": "a calculation that gave no result", "of": {"calculation": "magnetocrystalline anisotropy", "settings": {"functional": "r2SCAN", "self-consistent": false}}, "method": {"name": "magnetocrystalline anisotropy, for the crystal as relaxed in r²SCAN", "program": "dft"}, "notes": ["The remaining notes are on the crystal's structure and ground state.", "r²SCAN puts the magnetic metals Cr, Fe and Co too low in energy beside many of their compounds, so one that has been made can seem unstable, most of all where that element is among its competing phases.", "r²SCAN can give a metal moments that are too large, or that the real one lacks, and can choose the wrong order."], "caution": "The crystal's structure or ground state is in some doubt; see the notes after the results.", "structure": {"cell": {"a": 8.886, "c": 2.917}, "sites": [["Sc", "4g", 0.1766, 0.6766, 0], ["W", "2a", 0, 0, 0], ["Co", "2c", 0, 0.5, 0.5], ["Co", "8j", 0.0675, 0.2242, 0.5], ["B", "4g", 0.3822, 0.8822, 0]], "relaxed_in": "r²SCAN", "starting_structure": "a calculated one from the Alexandria database"}, "ground_state": {"method": "r²SCAN", "program": "dft", "energy_above_hull_meV_per_atom": 27, "magnetic_order": "ferromagnetic", "kind_of_order_is_decided_in_this_method": false}, "notes_on_the_results": {"notes": ["The anisotropy is not settled, since the spins' response to spin–orbit coupling comes out unstable. An unstable response may be the method's fault, or the calculated collinear order may be no minimum.", "The remaining notes are on the crystal's structure and ground state.", "The magnetic order is undecided, since the lowest states are too close to rank with confidence."]}, "run_times": {"this_calculation": ["r²SCAN single point with force-theorem magnetic anisotropy, stopped by an error, 3 runs (20 atoms, 162 k-points, spin-polarised): 2.0 to 3.5 min each on 16 vCPUs (Intel Xeon), summing to 7.6 min."]}}